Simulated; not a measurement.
{"formula": "CsTcH2F8", "space_group": "P-1", "property": "magnetic ordering temperature, exchange couplings and magnons", "method": {"name": "r²SCAN fit to collinear orders' energies, with a classical Monte Carlo", "program": "The DFT code and UppASD 6.0.2", "known_error": "On insulators in our tests, it came within a quarter of the measured ordering temperature for 8 of 17, and was mostly too high."}, "notes": ["These values belong to the calculated collinear order, which may well not be the real one, and another order would have others.", "The couplings are from the energies of collinear orders, with the relaxed crystal held. 14 runs were made, in cells of up to 24 atoms. The k-meshes have 50 to 72 points.", "The model leaves out anisotropy, which can hold a collinear order against a small gain.", "The Curie–Weiss temperature is much rougher than an ordering temperature, and can have the wrong sign where couplings compete.", "A coupling's neighbours are the number of such pairs that an atom of its first site has, on average.", "With the same couplings, quantum spins S would have mean-field and Curie–Weiss temperatures (S + 1)/S times as large as these classical ones.", "The remaining notes are on the crystal's structure and ground state.", "r²SCAN can choose the wrong magnetic order, or give one to a crystal that really has none."], "caution": "Some of these results are doubtful; see the notes after them.", "values": {"curie_temperature_K": null, "mean_field_temperature_K": null, "curie_weiss_temperature_K": 0.78, "model_keeps_the_order": false, "magnon_bandwidth_meV": null, "mean_spins_with_what_they_induce_μB": {"Tc": 2.0}, "chief_couplings": [{"pair": "Tc–Tc", "distance_Å": 5.12, "neighbours": 2, "J_meV": -0.12}, {"pair": "Tc–Tc", "distance_Å": 5.6, "neighbours": 2, "J_meV": 0.16}, {"pair": "Tc–Tc", "distance_Å": 5.99, "neighbours": 2, "J_meV": 0.05}, {"pair": "Tc–Tc", "distance_Å": 7.34, "neighbours": 2, "J_meV": 0.01}, {"pair": "Tc–Tc", "distance_Å": 7.87, "neighbours": 2, "J_meV": 0.0}, {"pair": "Tc–Tc", "distance_Å": 7.97, "neighbours": 2, "J_meV": 0.0}, {"pair": "Tc–Tc", "distance_Å": 9.29, "neighbours": 2, "J_meV": -0.01}]}, "structure": {"cell": {"a": 5.6, "b": 5.123, "c": 7.974, "alpha": 87.57, "beta": 117.34, "gamma": 112.22}, "sites": [["Cs", "1a", 0, 0, 0], ["Tc", "1g", 0, -0.5, 0.5], ["H", "2i", 0.4465, 0.3057, 0.8259], ["F", "2i", 0.1406, 0.4271, 0.3455], ["F", "2i", 0.3615, 0.7959, 0.6491], ["F", "2i", 0.1343, 0.2418, 0.6646], ["F", "2i", 0.3733, 0.6606, 1.0604]], "relaxed_in": "r²SCAN", "starting_structure": "a calculated one from the Alexandria database"}, "ground_state": {"method": "r²SCAN", "program": "dft", "energy_above_hull_meV_per_atom": 0, "magnetic_order": "ferromagnetic", "kind_of_order_is_decided_in_this_method": false}, "notes_on_the_results": {"notes": ["They are fitted to E = −Σ J e·e over pairs of unit vectors, so a positive J favours parallel spins. There are 7 couplings, out to 9.3 Å, which take in those of longer bonds. The fit has no separate term for one bond within that reach, at 8.91 Å, so its coupling is either missing or taken in by others. They have as many terms as there are energies, so nothing tests the fit. One of the orders lies 0.15 meV per spin below the calculated order.", "All of one atom's couplings add up to: Tc +0.20 meV.", "Cooled in UppASD, the model ends in another collinear order, 0.15 meV per spin below this order. That gain is 59.6% of the cooled state's energy. In that state the Tc–Tc pairs at 5.12 Å that are parallel in this order have a mean cosine of −1.00, and the Tc–Tc pairs at 5.99 Å that are parallel in this order have a mean cosine of −1.00.", "In a classical Monte Carlo (UppASD) the cooled state orders at 1.1 K, against 1.9 K in mean field. Since that state isn't the collinear order that was calculated, neither of its temperatures is given as a value.", "The remaining notes are on the crystal's structure and ground state.", "The magnetic order is undecided, since the lowest states are too close to rank with confidence.", "Without a U, the gap in r²SCAN of a compound with moments on an open d shell can be several times too narrow."]}, "run_times": {"this_property": ["r²SCAN single point, 14 runs (24 atoms, spin-polarised): from 11 s to 31 s (both of those: 60 k-points) on 16 vCPUs, summing to 4.3 min.", "UppASD, classical Heisenberg Monte Carlo temperature scan with the model's ground state (1 spin and 7 couplings per cell, supercells of some thousands of spins): 33 s on 16 vCPUs (AMD EPYC).", "Together these used 77 vCPU-minutes."]}}